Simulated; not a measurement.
{"formula": "YNi4As", "space_group": "Cmmm", "property": "optical response and colour of a metal", "method": {"name": "r²SCAN", "program": "dft", "known_error": "In our tests on 21 metals, its reflectance near 633 nm missed the measured one by 4 percentage points in the median, but by 19 to 28 in copper, TiN and AuAl₂, and in an earlier test by 38 in VN."}, "notes": ["The spectrum is that of independent particles, without local fields or spin–orbit coupling. The free electrons' damping isn't calculated, but taken as 0.1 eV. The transitions between bands are smeared by 0.1 eV, and their lifetimes, which would smooth peaks and dips, are left out.", "A reflectance is a flat surface's at normal incidence, and the colour is that of its mirror reflection in daylight. They and ε are means over polarisations. The film is free-standing and has that mean ε, and the sunlight is AM1.5G. The sphere is far smaller than the wavelength, and a value for a range is a mean over photon energy.", "The lowest plasmon is taken as the first energy at which ε₁ rises through zero with an ε₂ under 2, or under 5 if that zero is sharp. The strongest peak of energy loss can lie far higher. Over 8 eV ε₁ often grazes zero, so the plasmon can be many eV wide, and another zero could have counted. Its energy hasn't been tested against measurement."], "structure": {"cell": {"a": 5.01, "b": 8.264, "c": 3.97}, "sites": [["Y", "2a", 0, 0, 0], ["Ni", "4f", 0.25, 0.25, 0.5], ["Ni", "4i", 0, 0.3353, 0], ["As", "2c", 0.5, 0, 0.5]], "relaxed_in": "r²SCAN", "starting_structure": "a calculated one, made by putting other elements into a structure from the Materials Project or the Crystallography Open Database and relaxing it with the learned potential PET-OMat"}, "values": {"unscreened_plasma_energy_of_free_electrons_eV": 4.52, "least_unscreened_plasma_energy_over_polarisations_eV": 3.96, "polarisation_of_plasmon_and_onset": "along b", "lowest_plasmon_eV": 16.44, "interband_onset_eV": null, "reflectance_percent": {"450 nm": 48, "550 nm": 55, "633 nm": 61, "650 nm": 62}, "permittivity_at_633_nm": {"ε1": -7.3, "ε2": 14}, "interband_ε2": {"0.5 eV": 94, "0.75 eV": 59, "1 eV": 41, "1.25 eV": 28, "1.5 eV": 19, "2 eV": 13, "3 eV": 8.8, "5 eV": 6.3}, "plasmonic_quality_−ε1/ε2_at_633_nm": 0.54, "colour_CIELAB": {"L*": 79, "a*": 1, "b*": 8, "C*": 8}, "sunlight_absorbed_by_an_opaque_piece_percent": 35, "daylight_through_a_10_nm_film_percent": 33, "width_of_hyperbolic_range_eV": 0.0, "absorption_of_a_small_sphere_in_water_um2_per_um3": {"400 to 700 nm": 24, "700 to 1350 nm": 4.8}, "mean_interband_ε2_from_800_to_2500_nm": 44}, "ground_state": {"method": "r²SCAN", "program": "dft", "energy_above_hull_meV_per_atom": 110, "magnetic_order": "none"}, "notes_on_the_results": {"notes": ["The free electrons' plasma energy is 4.52 eV (4.0 along a, 5.0 along b and 4.5 along c). The plasmon is given for light polarised along b, where the crystal conducts best. That polarisation's ε₁ first rises through zero at 3.78 eV, but with an ε₂ of 8.4 that is too damped to count as a plasmon. The lowest zero that is sharp, or has little loss, is the plasmon at 16.44 eV.", "For light polarised along b, the ε₂ of the transitions between bands is already over 1 at 0.3 eV, the lowest energy that is looked at, so no onset is given. A clear window, in which it stays under 1 just above the plasmon, is looked for only where the plasmon lies under 5 eV.", "At 633 nm, depending on the polarisation, it reflects 62% along a, 63% along b and 57% along c, a contrast of 6 points.", "The absorption of a small sphere of it in water has no strong, clear peak between 0.5 and 5 eV, but rises to 58 μm² per μm³ by 5 eV. The sphere's plasmon needs ε₁ near −3.5 and a small ε₂.", "From 6.29 eV to 8 eV, the highest that is looked at, ε₁ is negative for one polarisation and positive for another, and that is the widest of several such stretches. But to count as hyperbolic it has to be larger in size than ε₂ in both, and no such range is 0.05 eV wide. Within that stretch it comes nearest at 6.80 eV, where ε is 0.99 + 5.4i along a, −2.0 + 6.4i along b and 1.4 + 4.8i along c."]}, "run_times": {"this_property": ["r²SCAN single point with independent-particle optics (6 atoms, 756 k-points, 103 bands, k·p interpolation between the k-points): 66 s on 4 vCPUs (AMD EPYC)."]}}